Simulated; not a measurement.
{"formula": "Na2PuBr2Cl4", "space_group": "C2/m", "property": "relaxed structure and formation energy", "method": {"name": "r²SCAN+rVV10", "program": "dft", "known_error": "On compounds of Pa to Cm in our tests, with or without rVV10, it missed over 50 measured formation enthalpies by 0.07 to 0.08 eV per atom and 147 volumes by 2.2% on average."}, "notes": ["A learned potential took the relaxation's first steps, and DFT finished it. No distortion of lower symmetry was looked for, except any that an order of spins or orbitals brings, so the crystal may be unstable against one.", "The values with spin–orbit coupling rest on a further run, with no atom moved and the spins started along c. All the others leave it out. With Pa to Cm we haven't tested the coupling's effect on the formation energy against measurement, and it can differ much between functionals and between programs.", "The hull is built from a list of measured and predicted phases of these elements, in the same method. Most of those were relaxed by a learned potential and then loosely by DFT, which in a few left the potential's cell as it was.", "In our tests the cohesive energies of Th to Cm missed by up to 1 eV per atom.", "The density takes Pu's mass number as 244.", "The formation energy is relative to bcc Na, distorted δ-Pu (not its usual form, antiferromagnetic in r²SCAN+rVV10, unlike the real metal), solid Br₂ and Cl₂ molecules.", "Our list of phases has no other structure of this formula, so none was compared.", "A partly filled 5f shell has several states in r²SCAN, and a calculation can end in one that is up to 0.1 eV per atom above the lowest, with another gap and another ranking of the magnetic orders.", "The moments on plutonium are the spins alone, without the orbital moment, which opposes the spin and is usually as large or larger. The real moments on plutonium, and their order, may be quite different, or they may vanish.", "Plutonium has no stable isotope, so this crystal is radioactive.", "r²SCAN+rVV10 can choose the wrong magnetic order, or give one to a crystal that really has none."], "caution": "Some of these results are doubtful; see the notes after them.", "structure": {"cell": {"a": 12.04, "b": 7.289, "c": 6.74, "beta": 119.7}, "sites": [["Na", "4i", 0.2486, 0, 0.659], ["Pu", "2a", 0, 0, 0], ["Br", "4i", 0.2489, 0, 0.0899], ["Cl", "8j", 0.0738, 0.2442, 0.3238]], "relaxed_in": "r²SCAN+rVV10", "before_relaxation": {"source": "a calculated one, made by putting other elements into a structure from the Materials Project or the Crystallography Open Database and relaxing it with the learned potential PET-OMat", "space_group": "C2/m", "cell": {"a": 12.934, "b": 7.648, "c": 7.148, "beta": 121.2}, "sites": [["Na", "4i", 0.2488, 0, 0.6468], ["Pu", "2a", 0, 0, 0], ["Br", "4i", 0.2209, 0, 0.0324], ["Cl", "8j", 0.0832, 0.2365, 0.3096]]}}, "values": {"formation_energy_eV_per_atom": -1.968, "energy_above_hull_meV_per_atom": 27, "cohesive_energy_eV_per_atom": 3.54, "band_gap_eV": 0.86, "gap_is_direct": false, "least_direct_gap_eV": 0.91, "density_g_per_cm3": 3.82, "volume_Å3_per_atom": 28.54, "magnetic_order": "ferromagnetic", "kind_of_order_is_decided_in_this_method": false, "net_moment_μB_per_formula_unit": 4.0, "formation_energy_with_spin_orbit_eV_per_atom": -1.98, "band_gap_with_spin_orbit_eV": 0.84, "dimensions_of_bonding": 3, "is_polar": false, "nearest_neighbours_Å": {"Pu–Cl": 2.61, "Pu–Br": 2.75, "Na–Cl": 2.8}, "neighbours": {"Na": "4 Cl (2 at 2.80 and 2 at 2.83 Å) and 1 Br at 2.90 Å [NaCl₄Br square pyramid]", "Pu": "4 Cl at 2.61 Å and 2 Br at 2.75 Å [PuCl₄Br₂ octahedron, angles 86 to 94°]", "Br": "1 Pu at 2.75 Å and 1 Na at 2.90 Å", "Cl": "1 Pu at 2.61 Å and 2 Na at 2.80 and 2.83 Å"}, "shortest_distances_of_other_pairs_Å": {"Na–Pu": 3.94}, "lowest_mixture_of_other_formulas": [{"formula": "PuCl4", "space_group": "C2/c", "share_of_atoms": 0.556, "formation_energy_eV_per_atom": -2.151, "structure_is_by_analogy": true}, {"formula": "NaBr", "space_group": "Fm-3m", "share_of_atoms": 0.444, "formation_energy_eV_per_atom": -1.8, "structure_is_from": "the Materials Project"}], "energy_above_that_mixture_meV_per_atom": 27}, "notes_on_the_results": {"notes": ["The lowest orders that were compared lie within 1 meV per magnetic atom of each other, so in this method the crystal would order only below about 10 K, if at all, unless other pairs of spins couple more strongly.", "Through its 1 Br and 4 Cl, Na shares edges with 2 Na and 1 Pu, and corners with 3 Pu. Through its 2 Br and 4 Cl, Pu shares edges with 2 Na, and corners with 6 Na.", "The magnetic order is undecided, since the lowest states are too close to rank with confidence.", "The gap depends on the order: in r²SCAN+rVV10 and on the same k-points, another state, with opposed spins and no net moment, has a gap that is 0.13 eV wider.", "The band gap is indirect, from Γ to the zone-boundary point k = (0, 0, 0.5). Both edges of the gap belong to the majority spin. The least direct gap within one spin lies at the zone-boundary point k = (0, 0, 0.5). r²SCAN puts the filled 5f levels of plutonium too high and the empty ones too low, so the real gap may be much wider than r²SCAN's, as it was by 1.5 to 2 eV in our tests of three dioxides. Here k is in the reciprocal axes of the conventional cell."]}, "run_times": {"relaxation_and_ground_state": ["The learned potential PET-OMat, first guess at the structure, which DFT may not use (9 atoms): 8 s on 4 vCPUs (Intel Xeon).", "r²SCAN+rVV10 single point, 2 runs (9 atoms, spin-polarised): 51 s (72 k-points, light settings) and 97 s (30 k-points) on 4 vCPUs (Intel Xeon).", "r²SCAN+rVV10 single point, 20 runs (spin-polarised): from 11 s (9 atoms, 100 k-points, light settings) to 1.9 min (18 atoms, 108 k-points) on 16 vCPUs, summing to 15 min.", "r²SCAN+rVV10 relaxation, 2 runs (9 atoms, 72 k-points, spin-polarised): 32 s (2 steps) and 3.1 min (9 steps) on 16 vCPUs.", "r²SCAN+rVV10 single point with band energies, 2 runs (9 atoms, 6×6×6 k-mesh, spin-polarised): 29 s (bands at 10 k-points) and 84 s (bands at 139 k-points) on 16 vCPUs.", "r²SCAN+rVV10 single point with band energies (9 atoms, 48 k-points, bands at 13 k-points, spin-polarised): 1.7 min on 4 vCPUs (Intel Xeon).", "r²SCAN+rVV10+SOC single point with band energies (9 atoms, 48 k-points, bands at 13 k-points): 2.9 min on 16 vCPUs (Intel Xeon).", "Together these used 6.4 vCPU-hours."]}}